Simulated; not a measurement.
{"formula": "CuCm2(SO4)2(TeO3)2", "space_group": "P-1", "property": "relaxed structure and formation energy", "method": {"name": "r²SCAN+U (U = 3 eV on Cu)", "program": "dft", "known_error": "On oxides, oxysalts and halides of mono- and divalent Cu in our tests, each left out of the fit of its elements' energies, it missed measured formation enthalpies by 0.02 eV per atom on average."}, "notes": ["DFT took every step of the relaxation. No distortion of lower symmetry was looked for, except any that an order of spins or orbitals brings, so the crystal may be unstable against one.", "The values with spin–orbit coupling rest on a further run, with no atom moved and the spins started along c. All the others leave it out. With Pa to Cm we haven't tested the coupling's effect on the formation energy against measurement, and it can differ much between functionals and between programs.", "The hull is built from a list of measured and predicted phases of these elements, in the same method. Most of those were relaxed by a learned potential and then loosely by DFT, which in a few left the potential's cell as it was.", "The energies of the metals with a U, and of O₂, F₂ and Cl₂, each have a shift that is fitted to measured formation enthalpies.", "The density takes Cm's mass number as 247.", "A label such as O1 counts that element's sites, in the structure's order.", "Our list of phases has no other structure of this formula, so none was compared.", "Nearly all the compounds of Cm from which the hull is built are copies of like elements' compounds, so a missing competing phase is likelier than usual.", "Curium has no stable isotope, so this crystal is radioactive.", "Its gap is called direct or indirect in the zone of the magnetic cell, which is twice as large as the crystal's primitive cell and folds its bands.", "In our tests on ten oxides and oxychlorides of divalent Cu, the gap in r²SCAN with a U missed measured ones by 0.4 eV on average, and was from 1.0 too narrow to 0.4 too wide.", "With spin–orbit coupling a gap in r²SCAN+U is usually too narrow, so it needn't be nearer the real one than the gap without.", "r²SCAN+U can choose the wrong magnetic order, or give one to a crystal that really has none."], "caution": "Some of these results are doubtful; see the notes after them.", "values": {"formation_energy_eV_per_atom": -2.015, "energy_above_hull_meV_per_atom": 0, "band_gap_eV": 2.53, "gap_is_direct": false, "least_direct_gap_eV": 2.55, "density_g_per_cm3": 6.22, "volume_Å3_per_atom": 14.0, "magnetic_order": "antiferromagnetic", "kind_of_order_is_decided_in_this_method": true, "net_moment_μB_per_formula_unit": 0.0, "formation_energy_with_spin_orbit_eV_per_atom": -2.001, "band_gap_with_spin_orbit_eV": 2.03, "dimensions_of_bonding": 3, "is_polar": false, "nearest_neighbours_Å": {"S–O": 1.46, "Te–O": 1.89, "Cu–O": 1.94, "Cm–O": 2.36}, "neighbours": {"Cu": "6 O (2 at 1.94, 2 at 2.04 and 2 at 2.33 Å) [CuO₆ octahedron, uneven bonds]", "Cm": "8 O at 2.36 to 2.57 Å", "Te": "3 O (2 at 1.89 and 1 at 1.92 Å) [TeO₃ trigonal pyramid]", "S": "4 O (1 at 1.46, 2 at 1.48 and 1 at 1.51 Å)", "O1": "1 S at 1.46 Å and 1 Cu at 2.33 Å (S–O–Cu 131°)", "O2 and O7": "1 S at 1.48 Å and 1 Cm at 2.40 to 2.52 Å", "O3": "1 S at 1.51 Å and 2 Cm at 2.49 and 2.57 Å", "O4 and O6": "1 Te at 1.89 to 1.92 Å, 1 Cu at 1.94 to 2.04 Å (Te–O–Cu 106 to 119°) and 1 Cm at 2.36 to 2.56 Å", "O5": "1 Te at 1.89 Å and 2 Cm at 2.39 and 2.42 Å"}, "shortest_distances_of_other_pairs_Å": {"Cu–Cm": 3.44, "Cm–Cm": 3.88}, "lowest_mixture_of_other_formulas": [{"formula": "Cm2Te4SO14", "space_group": "P-1", "share_of_atoms": 0.5, "formation_energy_eV_per_atom": -1.945, "structure_is_by_analogy": true}, {"formula": "Cm2(SO4)3", "space_group": "C2/c", "share_of_atoms": 0.405, "formation_energy_eV_per_atom": -2.339, "structure_is_by_analogy": true}, {"formula": "CuO", "space_group": "C2/c", "share_of_atoms": 0.095, "formation_energy_eV_per_atom": -0.813, "structure_is_from": "the Materials Project"}], "energy_above_that_mixture_meV_per_atom": -19}, "structure": {"cell": {"a": 5.224, "b": 7.993, "c": 8.291, "alpha": 62.1, "beta": 74.19, "gamma": 85.37}, "sites": [["Cu", "1a", 0, 0, 0], ["Cm", "2i", 0.0697, 0.2498, 0.5196], ["Te", "2i", 0.4915, 0.732, 0.1485], ["S", "2i", 0.2546, 0.745, 0.7558], ["O", "2i", 0.1345, 0.7483, 0.9352], ["O", "2i", 0.1493, 0.5834, 0.7474], ["O", "2i", 0.1832, 0.9171, 0.5957], ["O", "2i", 0.2545, 0.9278, 0.1514], ["O", "2i", 0.263, 0.5629, 0.3834], ["O", "2i", 0.2711, 0.1859, 0.7638], ["O", "2i", 0.4535, 0.2616, 0.276]], "relaxed_in": "r²SCAN+U (U = 3 eV on Cu)", "before_relaxation": {"source": "a guess, made by putting other elements into another crystal's structure, with its cell estimated from like compounds, by learned potentials and a fit to DFT's volumes", "space_group": "P-1", "cell": {"a": 5.231, "b": 8.007, "c": 8.302, "alpha": 61.84, "beta": 74.12, "gamma": 85.3}, "sites": [["Cu", "1a", 0, 0, 0], ["Cm", "2i", 0.0624, 0.2495, 0.5187], ["Te", "2i", 0.493, 0.734, 0.147], ["S", "2i", 0.2631, 0.7456, 0.755], ["O", "2i", 0.1476, 0.7387, 0.938], ["O", "2i", 0.168, 0.5848, 0.742], ["O", "2i", 0.1759, 0.9165, 0.6018], ["O", "2i", 0.254, 0.929, 0.1522], ["O", "2i", 0.2604, 0.5619, 0.3797], ["O", "2i", 0.2676, 0.184, 0.7653], ["O", "2i", 0.4455, 0.2504, 0.284]]}}, "notes_on_the_results": {"notes": ["Through its 6 O, Cu shares edges with 2 Cm, and corners with 4 Te and 2 S. Through its 8 O, Cm shares edges with 1 Cu, 2 Cm, 1 Te and 1 S, and corners with 2 Te and 2 S. Through its 3 O, Te shares an edge with 1 Cm, and corners with 2 Cu and 2 Cm. Through its 4 O, S shares an edge with 1 Cm, and corners with 1 Cu and 2 Cm.", "The formation energy is relative to Cu's fitted energy, antiferromagnetic distorted double hcp Cm, trigonal Te, orthorhombic S₈ and O₂'s fitted energy.", "The relaxed crystal is itself among the listed phases, one built by analogy with a form of Nd₂CuTe₂S₂O₁₄.", "Occupations of the d shells' natural orbitals, out of 1 for each spin, with U = 3 eV on Cu: Cu, majority 1.00 × 3, 0.99 × 2 and minority 1.00 × 3, 0.99, 0.31.", "The electrons with a U may settle in several states, and this is the lowest that a search found in this cell.", "Its band edges weren't searched for again with spin–orbit coupling, so its gap with that may be too wide."]}, "run_times": {"relaxation_and_ground_state": ["r²SCAN+U single point, 31 runs (spin-polarised): from 13 s (21 atoms, 36 k-points, light settings) to 2.2 min (21 atoms, 160 k-points) on 16 vCPUs, summing to 20 min.", "r²SCAN+U search for the lowest filling of the orbitals (21 atoms, 12 k-points, spin-polarised, light settings): 64 s on 4 vCPUs (Intel Xeon).", "r²SCAN+U search for the lowest filling of the orbitals (42 atoms, 8 k-points, spin-polarised, light settings): 33 s on 16 vCPUs (Intel Xeon).", "r²SCAN+U relaxation (21 atoms, 45 k-points, spin-polarised, 10 steps): 2.1 min on 16 vCPUs (AMD EPYC).", "r²SCAN+U single point with band energies, 3 runs (42 atoms, spin-polarised): from 41 s (18 k-points, bands at 12 k-points) to 7.5 min (80 k-points, bands at 67 k-points) on 16 vCPUs, summing to 11 min.", "r²SCAN+U+SOC single point with band energies (42 atoms, 18 k-points, bands at 12 k-points): 9.5 min on 16 vCPUs (AMD EPYC).", "Together these used 12 vCPU-hours."]}}